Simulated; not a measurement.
{"step": "C2H2* → 2 CH*", "face": "NiSi(111)", "about": "Part of a network of reactions for the thermal atomic layer deposition of NiSi on itself. The slab was cut from the crystal at rev-vdW-DF2's lattice (a = 5.156, b = 3.364, c = 5.600 Å), and is 8.2 Å thick, with its lowest 57% of atoms held and Ni and Si outermost. In rev-vdW-DF2 it had the lowest surface energy, by only 1 to 3%, of 39 endings of 9 low-index faces that aren't polar, each in its smallest cell, at chemical potentials midway between those of the film's equilibria with its two neighbouring solids. In rev-vdW-DF2's tests of this slab with Cl, CO and an adatom, a finer k-mesh than the energies' moved an energy of adsorption by up to 0.01 eV (0.8%), a wider cell (where the site was the same) by 0.009 eV (0.7%), and more held layers by 0.03 eV (2.3%), where the percentages are of those energies' mean size.", "method": "Plane-wave PAW DFT in our DFT code. rev-vdW-DF2 made the structures and vibrations, from starts that learned potentials proposed, and r²SCAN+rVV10, optB88-vdW and RPBE are single points on those structures. optB88-vdW is close kin to rev-vdW-DF2, so their agreement shows little, and RPBE has no dispersion, so it binds large fragments too weakly. A star marks what is adsorbed. Each fragment is alone in its cell on a clean face, where a film that grows is crowded and rough. Energies are electronic, with no zero-point energy unless they say so. The slab is Ni42Si48, with its lowest 51 atoms held, in a cell of 1.16 nm² by 22.5 Å, with a dipole correction. Its k-mesh is 2×2 shifted for structures and 3×3 shifted for energies, which are extrapolated from a Gaussian smearing of 0.2 eV. Each energy had a search for lower electronic states. rev-vdW-DF2's also tested for a magnet, and the other methods have spin only where it found one. Wavenumbers are with the slab held still, so by the reduced mass the stretch of a bond to one of its atoms is too low, by up to about half where that atom is much the lighter. Reactants and products are each at their lowest found, and apart, from runs that aren't among those timed here. Free molecules and solids were relaxed in rev-vdW-DF2 too, in cells and meshes of their own, and each method has one cutoff for them and the slab. Atoms count as bonded within 1.22 times the sum of their covalent radii plus 0.1 Å, and hollows of different stacking aren't told apart.", "search": "The learned potential PET-MAD began 18 scans and 40 guesses with the bonds half made, and refined the lowest, which it also tried at 24 other places. Another learned potential climbed from 32 copies of the lowest tops. DFT tried 4 of the lowest paths, and a lower one may exist. Moves between sites and conformers are taken to be faster than the step. One calculator jumped between all these structures, which is the likely cause of any warning on its trajectory's energy.", "known_errors": ["Against 15 barriers of small molecules on Ru, Rh, Ir and NiAl, derived from measurements (three are those of functionals that match molecular beams, one of them RPBE), the mean absolute error was 0.41 eV (46% of the mean size) in rev-vdW-DF2, 0.50 (55%) in r²SCAN+rVV10, 0.35 (39%) in optB88-vdW and 0.16 (18%) in RPBE. On average rev-vdW-DF2 put the 7 from the gas 0.56 eV (77%) too low, the 5 splittings on the surface 0.29 eV (31%) too low and the 3 recombinations 0.28 eV (22%) too high. In rev-vdW-DF2, 29 differences between them of over 0.2 eV (0.87 on average) were 58% off, and 86% had the right sign. So rev-vdW-DF2 missed our pass mark (0.2 eV and 25%, with differences under 50% off and 85% right in sign). RPBE met it. Trends between faces are barely tested. No measured case had a halogen, a precursor or a large ligand, or was on Mo or a silicide.", "A random 162 steps were searched again on PET-MAD alone, about three times as hard and from another seed. In rev-vdW-DF2 its top was over 0.1 eV lower (about 14% of a typical barrier) in 24, and that much higher in 11. Only 10 of the lower ones were converged saddles that lead to the products, and those were at most 0.5 eV lower.", "As a test of the program alone, VASP made r²SCAN+rVV10 single points on the same structures for 1099 steps of smaller fragments without spin. Its barriers differed from our DFT code's by a mean 0.004 eV (0.6% of their mean size), and by at most 0.03."], "outcome": "The top is a saddle that was converged on DFT's forces, with a negative curvature along its mode. DFT relaxations from its two sides gave the structures before and after it. Those could stop at 0.05 eV/Å, so either may be a shelf and no true minimum.", "top_above_the_reactants_eV": {"rev-vdW-DF2": 1.67, "r²SCAN+rVV10": 1.74, "optB88-vdW": 1.7, "RPBE": 1.75, "range": "0.08 eV, 5% of their mean size (0.07 eV without RPBE)"}, "top_above_the_free_molecule_eV": {"rev-vdW-DF2": -1.14, "r²SCAN+rVV10": -1.43, "optB88-vdW": -1.02, "RPBE": -0.48, "range": "0.95 eV, 93% of their mean size (0.41 eV without RPBE)", "signs": "agree"}, "reaction_energy_eV": {"rev-vdW-DF2": 0.19, "r²SCAN+rVV10": 0.15, "optB88-vdW": 0.2, "RPBE": 0.3, "range": "0.15 eV, 71% of their mean size (0.05 eV without RPBE)", "signs": "agree"}, "rates": {"about": "By transition-state theory, at kT/h over the highest in free energy of the top and the two sides, with no tunnelling, diffusion or count of equivalent paths. Where two fragments meet, a constant is per site, and is to be multiplied by both coverages. The adsorbate's atoms vibrate harmonically on a rigid slab, with imaginary modes and those under 50 cm⁻¹ raised to that, which understates the entropy of what is loosely bound.", "°C": [200, 300, 400], "forward": {"rev-vdW-DF2_zero_point_change_to_the_top_eV": -0.08, "rev-vdW-DF2_prefactor_over_the_top_at_300_°C_per_s": "6.8e+12", "log10_rate_constant_per_s": {"rev-vdW-DF2": [-4.1, -1.1, 1.0], "r²SCAN+rVV10": [-4.9, -1.7, 0.5], "optB88-vdW": [-4.5, -1.4, 0.8], "RPBE": [-5.0, -1.9, 0.4], "range": [0.9, 0.8, 0.6], "range_without_RPBE": [0.8, 0.6, 0.5]}}, "backward": {"rev-vdW-DF2_zero_point_change_to_the_top_eV": 0.0, "rev-vdW-DF2_prefactor_over_the_top_at_300_°C_per_s": "5.5e+12", "log10_rate_constant_per_s": {"rev-vdW-DF2": [-3.1, -0.3, 1.6], "r²SCAN+rVV10": [-4.2, -1.2, 0.9], "optB88-vdW": [-3.3, -0.5, 1.5], "RPBE": [-2.7, 0.0, 1.9], "range": [1.5, 1.2, 1.0], "range_without_RPBE": [1.1, 0.9, 0.7]}}, "from_the_gas": {"about": "Of an ideal gas that is trapped at every collision, and then either leaves or takes this step, on 15 sites a nm².", "collisions_per_site_and_s_at_10_Pa": [16000.0, 14000.0, 13000.0], "log10_chance_per_collision": {"rev-vdW-DF2": [0.0, 0.0, 0.0], "r²SCAN+rVV10": [0.0, 0.0, 0.0], "optB88-vdW": [0.0, 0.0, 0.0], "RPBE": [-0.1, -0.4, -0.8], "range": [0.1, 0.4, 0.8], "range_without_RPBE": [0.0, 0.0, 0.0]}}}, "in_rev-vdW-DF2": {"apart": {"C2H2*": "C to 1 Ni and 1 Si (×2)", "CH*": "C to 1 Ni and 3 Si"}, "along_the_path": {"before": {"eV_against_the_top_on_the_structures_mesh": -1.61, "parting_C1–C3_Å": 1.48, "bonded": "C to 2 Si; C to 1 Ni and 1 Si"}, "top": {"eV_against_the_top_on_the_structures_mesh": 0.0, "parting_C1–C3_Å": 2.11, "bonded": "C to 1 Ni and 2 Si (×2)"}, "after": {"eV_against_the_top_on_the_structures_mesh": -0.3, "parting_C1–C3_Å": 2.91, "bonded": "C to 1 Ni and 2 Si (×2)"}}, "at_the_top": {"bonds_to_the_slab_Å": {"C1–Si(s)": [1.89, 1.95], "C1–Ni(s)": [2.18], "C3–Si(s)": [1.87, 2.0], "C3–Ni(s)": [1.94]}, "own_bonds_Å": {"C1–H2": 1.1, "C3–H4": 1.1}, "bader_charge_e": -2.56, "bader_charges_e": {"C1": -1.37, "H2": 0.06, "C3": -1.33, "H4": 0.07}, "work_function_eV": {"clean": 4.92, "with_it": 4.62}, "d_band_centre_of_the_bonded_atoms_when_clean_eV": -1.9, "largest_move_of_a_slab_atom_Å": 0.75, "wavenumbers_cm-1": "358i 331 481 495 562 581 820 844 887 915 3019 3029", "structure_Å": "C1 0.00 0.00 0.61; H2 0.03 0.10 1.70; C3 -1.74 -1.20 0.68; H4 -1.75 -1.27 1.78; Ni(s) -1.88 0.40 -0.41; Si(s) 0.17 1.58 -0.41; Si(s) 1.46 -0.95 -0.26; Si(s) -1.24 -2.65 -0.39; Si(s) -3.58 -1.29 -0.09"}}, "notes": ["No barrier was sought between the gas and its adsorbed state."], "run_times": ["a search for a fragment's poses with the learned potential PET-MAD (94 atoms): 240 s on 16 vCPUs (AMD EPYC).", "a search for a step's saddles with the learned potential PET-MAD (94 atoms): 857 s on 16 vCPUs (AMD EPYC).", "rev-vdW-DF2 search for a saddle and its ends in our DFT code, with the learned potential PET-MAD choosing the steps, 2 runs (94 atoms): 638 to 1,073 s each on 16 vCPUs (AMD EPYC).", "rev-vdW-DF2 relaxation of a slab in our DFT code (90 atoms): 40 s on 16 vCPUs (AMD EPYC).", "rev-vdW-DF2 single point on a slab in our DFT code, with a search for lower electronic states, 3 runs (90 to 94 atoms): 17 to 268 s each on 16 vCPUs (AMD EPYC).", "r²SCAN+rVV10 single point on a slab in our DFT code, with a search for lower electronic states, 2 runs (90 to 94 atoms): 106 to 166 s each on 16 vCPUs (AMD EPYC).", "optB88-vdW single point on a slab in our DFT code, with a search for lower electronic states, 2 runs (90 to 94 atoms): 37 to 70 s each on 16 vCPUs (AMD EPYC).", "RPBE single point on a slab in our DFT code, with a search for lower electronic states, 2 runs (90 to 94 atoms): 27 to 60 s each on 16 vCPUs (AMD EPYC).", "searches for saddles and their ends with a learned potential, and not DFT (94 atoms): 27 s on one shared H100.", "rev-vdW-DF2 force constants of an adsorbate by finite differences in our DFT code (94 atoms): 380 s on 16 vCPUs (AMD EPYC)."]}